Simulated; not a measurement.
{"formula": "NaLiOsCl6", "space_group": "P-31c", "property": "effective masses", "method": {"name": "r²SCAN without spin–orbit coupling or phonons, as the bare bands' conductivity masses, averaged over each edge's carriers at 300 K", "program": "The DFT code and BoltzTraP2 26.3.1"}, "notes": ["A carrier's mass is the harmonic mean over directions.", "The distance to the next band is the least at one k-point, among the states within 0.1 eV of the edge.", "The masses are averaged over magnetic domains.", "Spin–orbit coupling on its heavy atoms can change the masses markedly.", "The moments are held in their order, which a real crystal may have lost at 300 K. Another order, even of nearly the same energy, can halve or double a heavy mass.", "The remaining notes are on the crystal's structure and ground state.", "The magnetic orders were compared without spin–orbit coupling, which is strong on Os, and can change which is lowest.", "r²SCAN can choose the wrong magnetic order, or give one to a crystal that really has none."], "caution": "Some of these results are doubtful; see the notes after them.", "structure": {"cell": {"a": 6.329, "c": 11.988}, "sites": [["Na", "2b", 0, 0, 0], ["Li", "2c", "1/3", "2/3", 0.25], ["Os", "2d", "2/3", "1/3", 0.25], ["Cl", "12i", 0.0237, 0.3712, 0.6375]], "relaxed_in": "r²SCAN", "starting_structure": "a calculated one from the Alexandria database"}, "values": {"electron_mass_mₑ": 18, "electron_masses_by_direction_mₑ": {"in the ab plane": 20, "along c": 14}, "electron_density_of_states_mass_mₑ": 11, "effective_density_of_conduction_states_at_300_K_per_cm3": 8.8e+20, "distance_to_the_next_conduction_band_of_its_spin_eV": 0.0, "hole_mass_mₑ": 12, "hole_masses_by_direction_mₑ": {"in the ab plane": 12, "along c": 11}, "hole_density_of_states_mass_mₑ": 6.5, "effective_density_of_valence_states_at_300_K_per_cm3": 4.2e+20, "distance_to_the_next_valence_band_of_its_spin_eV": 0.0}, "ground_state": {"method": "r²SCAN", "program": "dft", "energy_above_hull_meV_per_atom": 10, "magnetic_order": "antiferromagnetic"}, "notes_on_the_results": {"notes": ["The gap of these bands, 0.43 eV, is well under HSE06's, 1.56, so their edges may be other states than the real ones, or have other shapes.", "The magnetic cell is twice as large as the crystal's primitive cell. That folds the bands, so the next band can be the same one, brought from another wavevector.", "The remaining notes are on the crystal's structure and ground state.", "In its magnetic order, a distortion strains the crystal by up to 0.3% and shifts atoms by up to 0.03 Å, which is averaged out in the structure that is given.", "Without a U, the gap in r²SCAN of a compound with moments on an open d shell can be several times too narrow.", "By the formula's charges, its Os has four 5d electrons, and in an octahedron spin–orbit coupling usually leaves such an ion with no moment (J = 0). So the real crystal may well have no moments on Os, and no order of them. In our tests K₂OsBr₆ and Ba₂YIrO₆ kept their moments even with the coupling, though both are really non-magnetic (Warzanowski et al., doi:10.1103/PhysRevB.108.125120, 2023; and Hammerath et al., arXiv:1707.06027, 2017)."], "on_the_method": {"known_error": "We have no test on magnets or on bands as narrow as its electrons' and holes', whose masses depend strongly on the functional, and whose real carriers often hop as small polarons."}}, "run_times": {"this_property": ["r²SCAN single point with band energies, 4 runs (36 atoms, 54 k-points, spin-polarised): from 1.7 min (bands at 37 k-points) to 3.9 min (bands at 320 k-points) on 16 vCPUs (Intel Xeon), summing to 11 min.", "BoltzTraP2, band interpolation and Boltzmann transport (36 atoms, 14 bands, 227 irreducible k-points): 3 s on 4 vCPUs (Intel Xeon).", "Together these used 2.9 vCPU-hours."]}}